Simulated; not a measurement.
{"formula": "ZnSb2O6", "space_group": "P-31m", "property": "band gap", "method": {"name": "HSE06, without phonons or spin–orbit coupling, but for the values that name the coupling", "program": "dft", "known_error": "In our tests on 31 oxides and halides of Zn, Cd, Ga, In, Ge, Sn or Sb, HSE06's gap was nearly always narrower than the measured one, by 0.55 eV on average."}, "notes": ["HSE06's band edges were sought on its k-mesh, at points where the ground state's bands lie at or near their edges, and where its own levels pointed to a narrower gap. So a place that symmetry doesn't fix is usually taken from those bands, and is only rough.", "The change that spin–orbit coupling makes to the gap is from HSE06 made self-consistent with it.", "Coordinates of k are in the reciprocal axes of the conventional cell."], "caution": "The crystal's structure or ground state is in some doubt; see the notes after the results.", "structure": {"cell": {"a": 5.186, "c": 4.493}, "sites": [["Zn", "1a", 0, 0, 0], ["Sb", "2d", "1/3", "2/3", 0.5], ["O", "6k", 0.3514, 0, 0.2632]], "relaxed_in": "r²SCAN", "starting_structure": "a calculated one from the Open Quantum Materials Database"}, "values": {"band_gap_eV": 3.47, "gap_type": "indirect", "valence_top_at": "near k = (0.35, 0.31, 0.32)", "conduction_bottom_at": "Γ", "least_direct_gap_eV": 3.6, "least_direct_gap_at": "Γ", "band_gap_with_spin_orbit_eV": 3.47, "least_direct_gap_with_spin_orbit_eV": 3.6}, "measured": ["Measured on Zn(SbO3)2 (P42/mnm): band gap 3.31 eV (single crystal, 295 K, UV-vis absorption edge).", "Measured on Zn(SbO3)2 (P42/mnm): band gap 3.35 eV (powder, UV-vis diffuse reflectance).", "Measured on ZnSb2O6 (tri-rutile, P42/mnm): band gap 3.38 eV (single crystal, optical absorption).", "Measured on Zn(SbO3)2 (P42/mnm): optical gap 3.38 eV (the weak onset of a forbidden direct transition, at an unstated temperature, from a Tauc plot, on a single crystal)."], "ground_state": {"method": "r²SCAN", "program": "dft", "energy_above_hull_meV_per_atom": 79, "band_gap_eV": 2.3, "band_gap_with_spin_orbit_eV": 2.3, "magnetic_order": "none"}, "notes_on_the_results": {"notes": ["The remaining notes are on the crystal's structure and ground state.", "The crystal lies 79 meV per atom above another structure of this formula, a measured one (COD 9004697) in space group P4_2/mnm."]}, "run_times": {"this_property": ["HSE06 single point with band energies, 2 runs (9 atoms): 10 s (4×4×4 k-mesh, bands at 1 k-point) and 14 s (96 k-points, bands at 2 k-points) on 16 vCPUs (AMD EPYC).", "HSE06+SOC single point with band energies (9 atoms, 4×4×4 k-mesh, bands at 1 k-point): 43 s on 16 vCPUs (AMD EPYC).", "Together these used 18 vCPU-minutes."]}}